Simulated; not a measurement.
{"formula": "Rb2PbTe2", "space_group": "P2_1/c", "property": "orbital make-up of the electronic states", "method": {"name": "r²SCAN+rVV10, with Löwdin's projections of the states", "program": "our DFT code", "known_error": "In our tests on 61 crystals, our DFT code and VASP agreed within 0.05 eV on a centre and 1 point on a share nine times in ten, but another choice of orbitals often changes a share by 10 to 60% of itself, and typically moves a centre by 0.1 eV, or by 0.3 for an early metal's d and 0.7 for a metal's p."}, "notes": ["Our DFT code projects the states on free atoms' orbitals, made orthogonal by Löwdin's method, and our own script averages over energy, so counts and shares are approximate.", "A shell's centre is the mean energy of the middle 80% of its filled states, over all its element's atoms, and its marks are the means around their 10% and 90% points. Its count includes its share of the bonds, so a formally empty shell has one too.", "Energies are from the valence-band top, and states are counted down to −17 eV. A shell may have gaps between its marks, so its centre is a mean and needn't be a level. Weight in a distant band can pull a mark far out, and the centre too.", "The shares of the highest filled and the lowest empty state are means over any states that are degenerate with them. Those within 0.3 eV can differ, since a flatter band nearby can outweigh that state.", "The rest of the states lies in shells that aren't named, such as most elements' outer s, or in no orbital, as between the atoms. Most metals' empty p shells aren't projected on, so their neighbours' counts and shares take in part of that weight.", "These states are calculated without spin–orbit coupling, which would split Pb 6p, Rb 4p and Te 5p.", "The remaining notes are on the crystal's structure and ground state.", "Without spin–orbit coupling, the gap in r²SCAN+rVV10 of a compound of Pb, Bi or Po can be far wider than the real one, as it is in PbTe and Bi₂Te₃.", "With spin–orbit coupling a gap in r²SCAN+rVV10 is usually too narrow, so it needn't be nearer the real one than the gap without."], "caution": "The crystal's structure or ground state is in some doubt; see the notes after the results.", "values": {"filled_shells": {"Rb 4p": {"electrons_per_atom": 6.0, "centre_eV": -11.56, "lower_mark_eV": -11.7, "upper_mark_eV": -11.4}, "Pb 6s": {"electrons_per_atom": 1.9, "centre_eV": -7.83, "lower_mark_eV": -10.8, "upper_mark_eV": -2.6}, "Pb 6p": {"electrons_per_atom": 2.0, "centre_eV": null, "lower_mark_eV": null, "upper_mark_eV": -1.3}, "Te 5s": {"electrons_per_atom": 1.8, "centre_eV": -10.14, "lower_mark_eV": -11.3, "upper_mark_eV": -8.1}, "Te 5p": {"electrons_per_atom": 4.9, "centre_eV": -1.51, "lower_mark_eV": -3.1, "upper_mark_eV": -0.6}}, "shares_within_0.3_eV_of_the_valence_band_top_percent": {"Te 5p": 74, "Pb 6s": 14, "Pb 6p": 7, "Te 5s": 1, "the rest": 4}, "shares_within_0.3_eV_of_the_conduction_band_bottom_percent": {"Pb 6p": 60, "Te 5p": 15, "Te 5s": 7, "Pb 6s": 1, "the rest": 16}, "shares_of_the_highest_filled_state_percent": {"Te 5p": 75, "Pb 6s": 15, "Pb 6p": 7, "Te 5s": 1, "the rest": 3}, "shares_of_the_lowest_empty_state_percent": {"Pb 6p": 56, "Te 5p": 16, "Te 5s": 8, "Pb 6s": 2, "the rest": 18}}, "structure": {"cell": {"a": 10.53, "b": 9.321, "c": 9.301, "beta": 99.3}, "sites": [["Rb", "4e", 0.0695, 0.2215, 0.0235], ["Rb", "4e", 0.3305, 0.6883, 0.9799], ["Pb", "4e", 0.3703, 0.1125, 0.8594], ["Te", "4e", 0.1333, 0.5486, 0.2417], ["Te", "4e", 0.4037, 0.0662, 0.203]], "relaxed_in": "r²SCAN+rVV10", "starting_structure": "a calculated one from the Alexandria database"}, "ground_state": {"method": "r²SCAN+rVV10", "program": "our DFT code", "energy_above_hull_meV_per_atom": 31, "magnetic_order": "none"}, "notes_on_the_results": {"notes": ["Part of Pb 6p lies far down, among the s bands, which pull its lower mark down to −9.4 eV, and can pull its centre too, which comes out at −2.96 eV, so neither is given as a value.", "The highest energy at which Rb 4p holds most of the states is −11.42 eV, and the next band begins 0.15 eV above that.", "The remaining notes are on the crystal's structure and ground state.", "Another structure of this formula, one built by analogy with a form of K₂PbTe₂, in space group Cmc2_1, lies 14 meV per atom below the crystal."]}, "run_times": {"this_property": ["Our DFT code, r²SCAN+rVV10 single point with density of states (20 atoms, 3×3×3 k-mesh, 6×6×6 k-mesh for the density of states): 2.7 min on 16 vCPUs (Intel Xeon)."]}}